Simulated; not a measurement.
{"formula": "ZrPtAl", "space_group": "P-62c", "property": "Bader charges", "method": {"name": "r²SCAN, with Bader's analysis of the density", "program": "our DFT code", "known_error": "In our tests on over 100 crystals, our DFT code's and VASP's mean charges of an element differed by 0.01 e in the median, and by about 0.3 e at most, in perchlorates, where our DFT code's match a calculation with all the electrons."}, "notes": ["Sites are numbered by element in the order of the structure's list, and are given only where an element's atoms differ by 0.05 e or more.", "A Bader charge is not an oxidation state: in a salt it's usually smaller, and in an alloy it also counts how the atoms share the space.", "Our own script averages the atoms' charges, and gives any maximum of the density on a bond between two like atoms of a non-metal or metalloid to those atoms.", "Electrons between the atoms, as in an electride, count as an atom's unless the density has a maximum there.", "The values leave out spin–orbit coupling."], "caution": "The crystal's structure or ground state is in some doubt; see the notes after the results.", "values": {"mean_charges_e": {"Zr": 1.72, "Pt": -3.25, "Al": 1.53}, "charges_of_unlike_sites_e": {"Pt1": -3.66, "Pt2": -3.04}, "mean_basin_volumes_Å3": {"Zr": 13.8, "Pt": 30.7, "Al": 8.7}}, "structure": {"cell": {"a": 7.119, "c": 7.27}, "sites": [["Zr", "6h", 0.0186, 0.4133, 0.25], ["Pt", "2b", 0, 0, 0.25], ["Pt", "4f", "1/3", "2/3", 0.5265], ["Al", "6g", 0.743, 0, 0]], "relaxed_in": "r²SCAN", "starting_structure": "a calculated one from the Materials Project"}, "ground_state": {"method": "r²SCAN", "program": "our DFT code", "energy_above_hull_meV_per_atom": 0, "magnetic_order": "none"}, "notes_on_the_results": {"notes": ["The remaining notes are on the crystal's structure and ground state.", "Spin–orbit coupling takes the ground state's density of states at the Fermi level from 0.64 to 0.47 per eV per atom. So large a change may come from a sharp peak, and is then unreliable."]}, "run_times": {"this_property": ["Our DFT code, r²SCAN single point with Bader charges (18 atoms, 7×7×7 k-mesh): 61 s on 4 vCPUs (AMD EPYC)."]}}